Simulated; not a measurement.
{"formula": "Hf6Rh7Ga16", "space_group": "Fm-3m", "property": "orbital make-up of the electronic states", "method": {"name": "r²SCAN, with Löwdin's projections of the states", "program": "our DFT code", "known_error": "In our tests on 61 crystals, our DFT code and VASP agreed within 0.05 eV on a centre and 1 point on a share nine times in ten, but another choice of orbitals often changes a share by 10 to 60% of itself, and typically moves a centre by 0.1 eV, or by 0.3 for an early metal's d and 0.7 for a metal's p."}, "notes": ["Our DFT code projects the states on free atoms' orbitals, made orthogonal by Löwdin's method, and our own script averages over energy, so counts and shares are approximate.", "A shell's centre is the mean energy of the middle 80% of its filled states, over all its element's atoms, and its marks are the means around their 10% and 90% points. Its count includes its share of the bonds, so a formally empty shell has one too.", "Energies are from the Fermi level, and states are counted down to −12 eV, or −17 for Hf 5d, Ga 4s and Ga 4p. A shell may have gaps between its marks, so its centre is a mean and needn't be a level. Weight in a distant band can pull a mark far out, and the centre too.", "Densities of states are of both spins, and are converged to about 5%, except beside narrow peaks and in dips. Those at the Fermi level are averaged over about 0.1 eV, so beside a steep edge they take in its tail.", "The rest of the states lies in shells that aren't named, such as most elements' outer s, or in no orbital, as between the atoms. Most metals' empty p shells aren't projected on, so their neighbours' counts and shares take in part of that weight.", "These states are calculated without spin–orbit coupling, which would split Hf 5d."], "structure": {"cell": {"a": 12.248}, "sites": [["Hf", "24e", 0.3091, 0, 0], ["Rh", "4a", 0, 0, 0], ["Rh", "24d", 0, 0.25, 0.25], ["Ga", "32f", 0.1224, 0.1224, 0.1224], ["Ga", "32f", 0.3442, 0.3442, 0.3442]], "relaxed_in": "r²SCAN", "starting_structure": "a calculated one from the Materials Project"}, "values": {"filled_shells": {"Hf 5d": {"electrons_per_atom": 3.1, "centre_eV": -2.17, "lower_mark_eV": -6.5, "upper_mark_eV": -0.3}, "Rh 4d": {"electrons_per_atom": 8.4, "centre_eV": -2.84, "lower_mark_eV": -5.1, "upper_mark_eV": -1.1}, "Ga 4s": {"electrons_per_atom": 1.0, "centre_eV": -7.29, "lower_mark_eV": -10.0, "upper_mark_eV": -3.4}, "Ga 4p": {"electrons_per_atom": 2.2, "centre_eV": -3.78, "lower_mark_eV": -8.3, "upper_mark_eV": -0.7}}, "states_at_the_fermi_level_per_eV_per_atom": 0.47, "mean_states_per_eV_per_atom_in_ranges_from_the_fermi_level": {"−1.5 to 0 eV": 0.58, "−0.3 to 0 eV": 0.51, "0 to 0.3 eV": 0.34, "0 to 1.5 eV": 0.25}, "shares_at_the_fermi_level_percent": {"Hf 5d": 42, "Ga 4p": 26, "Rh 4d": 23, "Ga 4s": 6, "the rest": 4}, "states_at_the_fermi_level_per_eV_per_atom_of_its_element": {"Hf 5d": 0.94, "Rh 4d": 0.44, "Ga 4s": 0.047, "Ga 4p": 0.22}}, "ground_state": {"method": "r²SCAN", "program": "our DFT code", "energy_above_hull_meV_per_atom": 46, "magnetic_order": "none"}, "notes_on_the_results": {"notes": ["Within 1.5 eV of the Fermi level the density of states, per eV and atom and averaged over about 0.1 eV, is highest (0.76) at −0.35 eV. Within 1.5 eV of the Fermi level it is lowest (0.14) at +0.35 eV."]}, "run_times": {"this_property": ["Our DFT code, r²SCAN single point with density of states (29 atoms, 5×5×5 k-mesh, 10×10×10 k-mesh for the density of states): 51 s on 16 vCPUs (AMD EPYC)."]}}